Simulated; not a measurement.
{"formula": "PrAgPb", "space_group": "P6_3mc", "property": "surface energy and work function", "of": {"face": "(1 0 -1 2)", "terminations": ["half a plane of Ag, with Pb at 0.51 Å and 2 Pr at 0.81 Å beneath it as cut", "half a plane of Ag, with Pb at 1.40 Å beneath it as cut"]}, "method": {"name": "r²SCAN on a slab", "program": "our DFT code", "known_error": "In our r²SCAN tests, work functions were 0.2 eV too low on average and up to 0.7 (37 faces of 16 crystals), and five elements' mean surface energies within 21% of measurement; compounds' are untested."}, "notes": ["The surface stress is rough: in our test on one face of a metal, it went from 0.8 to 1.9 N/m with the mesh and the thickness.", "The cut leaves half of one plane on each side, and a face that ends in a whole plane can have very different values.", "The cut breaks 12.5 Pr–Ag (3.19 to 3.70 Å), 10.7 Pr–Pb (3.29 to 3.57 Å), 7.1 Ag–Pb (2.90 to 3.21 Å) and 3.6 Pr–Pr (3.90 Å) bonds per nm², for the two new faces together.", "The slab's two sides differ, so its energy and stress are their means, and any pair of numbers is in the order of the terminations.", "The slab is bare and stoichiometric. A learned potential (PET-OMat) chose its cut and starting positions, from which r²SCAN relaxed it, with its middle held. A reconstruction may have been missed, and no other thickness was tried.", "The values leave out spin–orbit coupling.", "The remaining notes are on the crystal's structure and ground state.", "Pr is calculated as trivalent, with its 4f electrons held in the core, so their moment and levels are left out. Its PAW file is pslibrary's, regenerated with an added f projector that was set by agreement with VASP.", "The ground state's values with spin–orbit coupling are our DFT code's without it, plus the changes that VASP finds in r²SCAN, since our DFT code can't add it with our PAW files that hold 4f electrons in the core."], "caution": "The crystal's structure or ground state is in some doubt; see the notes after the results.", "structure": {"cell": {"a": 4.874, "c": 7.8}, "sites": [["Pr", "2a", 0, 0, 0], ["Ag", "2b", "1/3", "2/3", 0.1923], ["Pb", "2b", "1/3", "2/3", 0.7813]], "relaxed_in": "r²SCAN", "starting_structure": "a calculated one from the Materials Project", "slab": {"atoms": 60, "thickness_A": 14.3, "surface_cell": {"a": 9.75, "b": 11.49, "gamma": 90.0}}}, "values": {"mean_surface_energy_J_per_m2": 0.96, "work_function_eV": [3.35, 3.83], "mean_tensile_surface_stress_averaged_over_directions_N_per_m": 0.7, "outer_atoms_move_out_from_slab_middle_A": [{"Ag": -0.7}, {"Ag": -0.51}]}, "ground_state": {"method": "r²SCAN", "program": "our DFT code", "energy_above_hull_meV_per_atom": 0, "magnetic_order_without_4f_moments": "none"}, "notes_on_the_results": {"notes": ["Another cut of this face gives 0.93 J/m², as the mean of its two sides.", "The remaining notes are on the crystal's structure and ground state.", "Learned potentials relaxed some other structures of this formula and put them higher, and DFT didn't calculate them, so one may still be lower."]}, "run_times": {"this_property": ["The learned potential PET-OMat, first guess at the structure, which DFT may not use (6 atoms): 12 s on 4 vCPUs (Intel Xeon).", "The learned potential PET-OMat, screening and relaxations of candidate slabs, 3 runs (at most 112 atoms): from 23 s (1 face) to 3.3 min (12 faces) on 16 vCPUs (AMD EPYC), summing to 4.3 min.", "Our DFT code, r²SCAN relaxation in a fixed cell, 6 runs (cell with vacuum): from 15 s (12 atoms, 64 k-points, 5 steps) to 4.1 min (60 atoms, 16 k-points, 5 steps) on 16 vCPUs (Intel Xeon), summing to 10 min.", "Our DFT code, r²SCAN single point, 7 runs: from 61 s (12 atoms, 756 k-points) to 5.8 min (60 atoms, 30 k-points, cell with vacuum) on 16 vCPUs, summing to 14 min.", "Our DFT code, r²SCAN single point, 4 runs: from 32 s (6 atoms, 1,296 k-points) to 3.8 min (6 atoms, 1,380 k-points) on 4 vCPUs (Intel Xeon), summing to 7.1 min.", "Together these used 8.1 vCPU-hours.", "These runs were for 6 cuts of its faces together."]}}